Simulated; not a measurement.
{"formula": "Mg3Cu8Zn", "space_group": "R3m", "property": "electric field gradients and quadrupole couplings", "method": {"name": "r²SCAN", "program": "dft", "known_error": "In our tests on 74 crystals, 83 quadrupole couplings of various elements lay typically 10% from the measured ones, and within 25% four times in five, though small ones can be far off."}, "notes": ["The gradients are for atoms at rest. Vzz is the tensor's principal value of largest size. A coupling is the size of eQVzz/h, for the isotope's tabulated quadrupole moment Q (Stone, IAEA, INDC(NDS)-0833, 2021). A site's number counts its element's sites in the structure's order."], "caution": "Some of these results are doubtful; see the notes after them.", "structure": {"cell": {"a": 4.881, "c": 23.917}, "sites": [["Mg", "3a", 0, 0, 0], ["Mg", "3a", 0, 0, 0.1272], ["Mg", "3a", 0, 0, 0.506], ["Cu", "3a", 0, 0, 0.3149], ["Cu", "3a", 0, 0, 0.8151], ["Cu", "9b", 0.167, 0.833, 0.3977], ["Cu", "9b", 0.1667, 0.8333, 0.899], ["Zn", "3a", 0, 0, 0.6284]], "relaxed_in": "r²SCAN", "starting_structure": "a calculated one from the Alexandria database"}, "values": {"sites": {"Mg1": {"Vzz_1e21_V_per_m2": -0.2, "asymmetry": 0.0, "isotope": "25Mg", "quadrupole_coupling_size_MHz": 0.969, "highest_NQR_line_MHz": 0.291}, "Mg2": {"Vzz_1e21_V_per_m2": -0.1, "asymmetry": 0.0, "isotope": "25Mg", "quadrupole_coupling_size_MHz": 0.49, "highest_NQR_line_MHz": 0.147}, "Mg3": {"Vzz_1e21_V_per_m2": 0.22, "asymmetry": 0.0, "isotope": "25Mg", "quadrupole_coupling_size_MHz": 1.08, "highest_NQR_line_MHz": 0.324}, "Cu1": {"Vzz_1e21_V_per_m2": -6.45, "asymmetry": 0.0, "Vzz_axis": "along c", "isotope": "63Cu", "quadrupole_coupling_size_MHz": 34.3, "highest_NQR_line_MHz": 17.1}, "Cu2": {"Vzz_1e21_V_per_m2": -6.58, "asymmetry": 0.0, "Vzz_axis": "along c", "isotope": "63Cu", "quadrupole_coupling_size_MHz": 35.0, "highest_NQR_line_MHz": 17.5}, "Cu3": {"Vzz_1e21_V_per_m2": -6.47, "asymmetry": 0.05, "Vzz_axis": "at 34° to its shortest bond (to Cu)", "isotope": "63Cu", "quadrupole_coupling_size_MHz": 34.4, "highest_NQR_line_MHz": 17.2}, "Cu4": {"Vzz_1e21_V_per_m2": -6.59, "asymmetry": 0.04, "Vzz_axis": "at 36° to its shortest bond (to Cu)", "isotope": "63Cu", "quadrupole_coupling_size_MHz": 35.1, "highest_NQR_line_MHz": 17.5}, "Zn": {"Vzz_1e21_V_per_m2": null}}}, "ground_state": {"method": "r²SCAN", "program": "dft", "energy_above_hull_meV_per_atom": 25, "magnetic_order": "none"}, "notes_on_the_results": {"notes": ["In 10²¹ V/m², Vzz comes out as +0.15 (asymmetry 0.00) at Zn. That isn't given as a value, since it changes much with the k-points.", "By Löwdin's projections, Cu2's d orbitals hold 9.82 electrons, and dxy + dx²−y² − (dxz + dyz)/2 − dz² is +0.02, with z along the axis of Vzz; Cu3's d orbitals hold 9.82 electrons, and dxy + dx²−y² − (dxz + dyz)/2 − dz² is +0.02, with z along the axis of Vzz; Cu4's d orbitals hold 9.82 electrons, and dxy + dx²−y² − (dxz + dyz)/2 − dz² is +0.02, with z along the axis of Vzz. These counts move charge from anions to cations, so they compare only between sites with like neighbours, and to about 0.03 electron. A positive imbalance makes Vzz more positive, but uneven p orbitals, which aren't counted, often outweigh it.", "At Mg1, Mg2 and Mg3, a coarser mesh of k-points may change the gradient by up to a quarter, or by 0.04 × 10²¹ V/m² where it is small."]}, "run_times": {"this_property": ["r²SCAN single point with electric field gradients (12 atoms, 1,323 k-points): 30 s on 16 vCPUs (AMD EPYC).", "r²SCAN single point with electric field gradients (12 atoms, 500 k-points): 47 s on 4 vCPUs (AMD EPYC).", "r²SCAN single point (12 atoms, 500 k-points): 55 s on 4 vCPUs (AMD EPYC).", "Together these used 15 vCPU-minutes."]}}